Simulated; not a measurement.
{"formula": "Cs2TaF7", "space_group": "C2/c", "property": "spin–orbit splittings at the band edges", "method": {"name": "r²SCAN with spin–orbit coupling", "program": "dft", "known_error": "In our tests on 11 semiconductors with no atom heavier than tellurium, r²SCAN's split-off energies were typically 5% under the measured ones (in Carrier and Wei, arXiv:cond-mat/0403409), while its gaps are usually too narrow, and its spin splittings have had only one test against measurement (Sakano et al., arXiv:1205.3005)."}, "notes": ["The bands, and so the gap, were made self-consistent with spin–orbit coupling, with no atom moved.", "The crystal has an inversion, which with time reversal keeps every level twofold, so no band's spins are split.", "Coordinates of k are in the reciprocal axes of the conventional cell.", "The remaining notes are on the crystal's structure and ground state.", "The gap of a halide in r²SCAN is typically 25 to 35% too narrow, by our tests."], "caution": "The crystal's structure or ground state is in some doubt; see the notes after the results.", "structure": {"cell": {"a": 15.073, "b": 6.995, "c": 9.559, "beta": 131.72}, "sites": [["Cs", "8f", 0.1713, 0.0267, 0.2422], ["Ta", "4e", 0, 0.5568, 0.25], ["F", "4e", 0, 0.8455, 0.25], ["F", "8f", 0.0709, 0.3737, 1.0029], ["F", "8f", 0.0981, 0.3308, 0.3974], ["F", "8f", 0.1491, 0.3881, 0.81]], "relaxed_in": "r²SCAN", "starting_structure": "a calculated one from the Alexandria database"}, "values": {"r²SCAN_gap_without_the_coupling_eV": 6.17, "r²SCAN_gap_with_the_coupling_eV": 6.11, "valence_top_at": "near k = (0, 0.42, 0)", "conduction_bottom_at": "near k = (0.04, 0.62, 0)", "valence_spin_splitting_meV": 0, "valence_spin_splitting_coefficient_α_eV_Å": 0, "conduction_spin_splitting_meV": 0, "conduction_spin_splitting_coefficient_α_eV_Å": 0}, "ground_state": {"method": "r²SCAN", "program": "dft", "energy_above_hull_meV_per_atom": 27, "magnetic_order": "none"}, "notes_on_the_results": {"notes": ["Without the coupling, neither edge is a threefold level that lies clear of the other bands, so no split-off energy is given.", "The remaining notes are on the crystal's structure and ground state.", "The crystal's relaxation moved far from the starting structure.", "The crystal lies 27 meV per atom above another structure of this formula, one built by analogy with a form of K₂TaF₇, in space group Pnma."]}, "run_times": {"this_property": ["r²SCAN+SOC single point with band energies (20 atoms, 30 k-points, with a search for the band edges over many further k-points): 16 s on 16 vCPUs (AMD EPYC)."]}}